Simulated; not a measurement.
{"formula": "K3TaTeSe3", "space_group": "R3m", "property": "electric field gradients and quadrupole couplings", "method": {"name": "r²SCAN+rVV10", "program": "our DFT code", "known_error": "In our tests on 74 crystals, 83 quadrupole couplings of various elements lay typically 10% from the measured ones, and within 25% four times in five, though small ones can be far off."}, "notes": ["The gradients are for atoms at rest. Vzz is the tensor's principal value of largest size. A coupling is the size of eQVzz/h, for the isotope's tabulated quadrupole moment Q (Stone, IAEA, INDC(NDS)-0833, 2021).", "Spin–orbit coupling is left out, which can move the gradients at and beside Ta and Te. In our tests it moved some heavy elements' by next to nothing, and Bi's in Bi₂Se₃ by over half.", "The remaining notes are on the crystal's structure and ground state.", "The gap in r²SCAN+rVV10 is typically 20 to 30% too narrow, by our tests.", "With spin–orbit coupling a gap in r²SCAN+rVV10 is usually too narrow, so it needn't be nearer the real one than the gap without."], "values": {"sites": {"K": {"Vzz_1e21_V_per_m2": -1.84, "asymmetry": 0.31, "Vzz_axis": "at 30° to its shortest bond (to Se)", "isotope": "39K", "quadrupole_coupling_size_MHz": 2.69, "highest_NQR_line_MHz": 1.36}, "Ta": {"Vzz_1e21_V_per_m2": 3.26, "asymmetry": 0.0, "isotope": "181Ta", "quadrupole_coupling_size_MHz": 250, "highest_NQR_line_MHz": 53.5}, "Te": {"Vzz_1e21_V_per_m2": 11.2, "asymmetry": 0.0}, "Se": {"Vzz_1e21_V_per_m2": 3.34, "asymmetry": 0.18}}}, "structure": {"cell": {"a": 10.882, "c": 7.75}, "sites": [["K", "9b", 0.1498, 0.8502, 0], ["Ta", "3a", 0, 0, 0.6227], ["Te", "3a", 0, 0, 0.2773], ["Se", "9b", 0.2146, 0.7854, 0.3972]], "relaxed_in": "r²SCAN+rVV10", "starting_structure": "a calculated one from the Open Quantum Materials Database"}, "ground_state": {"method": "r²SCAN+rVV10", "program": "our DFT code", "energy_above_hull_meV_per_atom": 3, "magnetic_order": "none"}, "repeats": [{"of": "a calculation of field gradients", "report": ["Electric field gradients at K, by VASP in r²SCAN+rVV10, for the crystal at rest. Vzz is the tensor's principal value of largest size, in 10²¹ V/m², and η its asymmetry. C_Q is the size of eQVzz/h, for ³⁹K, which has spin 3/2 and Q = +60.3 mb. Every atom is held where it was in our DFT code's calculation of the field gradients.", "K: Vzz = −1.79 at 30° to its shortest bond (to Se) and η = 0.32, so ³⁹K has C_Q = 2.62 MHz and its NQR line at 1.33 MHz.", "Vzz at other sites: Ta +2.45, Te +9.87, Se +3.24.", "Spin–orbit coupling is left out, which can move the gradients at and beside Ta and Te.", "In our tests in r²SCAN, gradients of over 10²¹ V/m² differed between the two codes by 2.5% in the median, and by 14% or more at one site in ten.", "The number of sites follows from the structure, which the repeat holds, so it isn't checked."]}], "run_times": {"this_property": ["Our DFT code, r²SCAN+rVV10 single point with electric field gradients (8 atoms, 175 k-points): 22 s on 4 vCPUs (Intel Xeon)."]}}